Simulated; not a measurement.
{"formula": "FeAlIrO6", "space_group": "P-31c", "property": "a calculation that gave no result", "of": {"calculation": "the spins' linear response", "settings": {"transition": "Curie", "functional": "r2SCAN"}}, "method": {"name": "the spins' linear response, for the crystal as relaxed in r²SCAN+U (U = 2.5 eV on Fe)", "program": "dft"}, "notes": ["The remaining notes are on the crystal's structure and ground state.", "A non-collinear magnetic order, of which none was calculated, may be lower.", "The ground state's two gaps alone don't show whether spin–orbit coupling has inverted the bands.", "The magnetic orders were compared without spin–orbit coupling, which is strong on Ir, and can change which is lowest.", "r²SCAN+U can choose the wrong magnetic order, or give one to a crystal that really has none."], "caution": "The crystal's structure or ground state is in some doubt; see the notes after the results.", "structure": {"cell": {"a": 4.893, "c": 8.657}, "sites": [["Fe", "2b", 0, 0, 0], ["Al", "2c", "1/3", "2/3", 0.25], ["Ir", "2d", "2/3", "1/3", 0.25], ["O", "12i", 0.006, 0.3486, 0.131]], "relaxed_in": "r²SCAN+U (U = 2.5 eV on Fe)", "starting_structure": "a calculated one from the Alexandria database"}, "ground_state": {"method": "r²SCAN+U", "program": "dft", "energy_above_hull_meV_per_atom": 78, "magnetic_order": "ferrimagnetic", "kind_of_order_is_decided_in_this_method": false}, "notes_on_the_results": {"notes": ["The calculation in r²SCAN gave no ordering temperature. The response leaves out the U with which the crystal was relaxed. The response couldn't be completed, as happens where a moment dies on the finer mesh or the state is unstable, so there are no values.", "The remaining notes are on the crystal's structure and ground state.", "The magnetic order is undecided, since the lowest states are too close to rank with confidence.", "The gap depends on the order: in r²SCAN+U and on the same k-points, another state, with opposed spins and no net moment, has a gap of 0.40 eV.", "The crystal comes out as a metal with its U, which suits insulators: a U favours moments, and an order of charges or orbitals that would open a gap can be missed."]}, "run_times": {"this_calculation": ["r²SCAN single point (18 atoms, 96 k-points, spin-polarised, light settings): 22 s on 4 vCPUs (AMD EPYC).", "r²SCAN single point with exchange couplings, stopped by an error (18 atoms, 600 k-points, spin-polarised): 15 min on 16 vCPUs (AMD EPYC).", "Together these used 3.9 vCPU-hours."]}}